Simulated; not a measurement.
{"property": "XPS core-level shifts at a defect", "host": "zinc-blende BAs", "formula": "BAs", "space_group": "F-43m", "defect": "Si on a site of B next to an interstitial H", "symbol": "Si_B–H_i(0)", "charge": 0, "series": ["Core-level shifts of Si in zinc-blende BAs", "Core-level shifts of the host's atoms around a guest on a site of B next to an interstitial H in zinc-blende BAs"], "method": "Every value is calculated by DFT, and not measured, in the plane-wave PAW program VASP 6.6.1. The cell has 216 sites, on a lattice from r²SCAN in our DFT code, with one mean-value k-point, a cutoff of 320 eV and the PAW files As_GW, B_GW, H and Si_GW. The start is the lowest state of this charge in an earlier search of many sites, shapes and spins, in r²SCAN and HSE06. Its relaxation is in the meta-GGA r²SCAN, as a closed shell. That state's bonds, charges and core levels are used to choose at most three atoms, within 5.5 Å of the defect. On that structure, r²SCAN, the screened hybrid HSE06 and the GGA PBEsol give each one's binding energy as the difference of two total energies (ΔSCF), without and with a whole core hole. Its electron leaves the cell, the valence electrons relax, and the atoms and the other core electrons are held. The hole has no spin, and there is no spin–orbit coupling. Such an energy holds a constant of the PAW file, so only its shift is given, from a reference in the same supercell. Our own code aligns each cell with the perfect one by its far atoms' core levels, and takes out the potential of a charged defect's images, as Kumagai and Oba's point charges (Phys. Rev. B 89, 195205) in the crystal's calculated static permittivity. The warm-ups start from neutral atoms' density, which in a charged cell draws a harmless warning from VASP's mixer (BRMIX).", "definitions": "A positive shift is to a higher binding energy. It's that between two peaks of one sample, with one Fermi level, in the limit of few defects. A defect that moves the Fermi level also moves all the peaks together, which isn't counted. A charged defect's own potential is counted, with no screening by free carriers or by a nearby defect of the other sign. The initial-state part is from the Kohn–Sham core level in the ground state, and the screening part is the rest, which is negative where the electrons screen the hole better than at the reference. The final state is the one that an SCF with a closed shell reached, and there are no satellites, widths or intensities. Few atoms lie beside a dilute defect, so a shift doesn't show that its peak could be seen. A small v is a vacancy.", "lab_check": "This method missed its lab check, whose mark was a mean miss of 25%. On 36 shifts of a host's atom with one or two known bonds changed, r²SCAN's mean miss was 0.63 eV, or 56% of the measured shifts' mean size (59% in HSE06 and 52% in PBEsol). Of the 34 that were measured at 0.3 eV or more, it gave 33 the right sign and 1 almost no shift, but it gave the smaller shift of Si–H in silicon the wrong sign. All are lines of O, C, Si, Ge or As, so no metal's line was checked, and none was measured at a lone defect in a bulk crystal. They are of the same bond at a surface, at an interface or in a film, where its strain, screening and charge differ. Our shift was too large in 13 of the 14 where our defect was charged (mostly O–H), and too small in 15 of the 22 where it was neutral. On 6 shifts between two forms of a guest, mostly in heavily doped or implanted samples, r²SCAN's mean miss was 2.55 eV (89%), with every sign right. Most of that miss is from two shifts in SiO₂ between forms of opposite charge, which it made about 2.5 times too large.", "known_error": "In our tests in r²SCAN, a cell about twice as large moved 35 shifts at 16 charged defects by a mean 0.02 eV (1.5% of their mean size) and at most 0.08, and 12 shifts at 6 neutral ones by a mean 0.04 eV (6%) and at most 0.15, at a deep defect in silicon. A cutoff of 600 eV with harder PAW files for the light elements moved 20 shifts by a mean 0.01 eV (0.7%). Like atoms' core levels in the perfect cells differ by up to 0.04 eV, and mostly by under 0.01, so a shift of under 0.1 eV means little. Searching 61 defects again, with three times the random moves, found a lower state at 7 of their 183 stable charges (4%).", "notes": ["H has no core level.", "With one k-point, atoms that should be alike beside a deep defect in silicon can differ in their places and shifts, and the most shifted of them is the one given. This host has shown the same error.", "In our tests on a few gas molecules, the frozen core of this PAW file for Si made Si 2p shifts about 10% larger than all-electron ΔSCF's in PySCF with bonds to F or Cl, and about 20% with bonds to O.", "This PAW file for As freezes the shallow 3d shell that holds the hole, which can put its shifts off, above all beside O or F. "], "lines": [{"line": "Si 2p", "atom": "Si2", "which": "the defect's own Si", "neighbours_in_r²SCAN": "1 H at 1.52 Å and 4 As at 2.27 to 2.43 Å", "against": "the line of Si_B(+1) in the same crystal", "shift_eV": {"r²SCAN": -1.04, "HSE06": -1.04, "PBEsol": -1.0}, "agreement_between_methods": "The three methods agree on the sign. They span 0.04 eV, or 4% of their mean size.", "parts_in_r²SCAN_eV": {"initial_state": -1.11, "screening": 0.07}, "alignment_and_images_included_in_r²SCAN_eV": -0.29, "reference_sites_in_r²SCAN": [{"neighbours": "4 As at 2.28 Å"}]}, {"line": "As 3d", "atom": "As9", "which": "the As whose bonds the defect changes most, or one of several such, which is on or near a site of its own, 2.4 Å from the nearest part of the defect", "neighbours_in_r²SCAN": "3 B at 2.07 Å and 1 Si at 2.43 Å", "against": "the line of As in the perfect crystal", "shift_eV": {"r²SCAN": -0.36, "HSE06": -0.37, "PBEsol": -0.33}, "agreement_between_methods": "The three methods agree on the sign. They span 0.04 eV, or 11% of their mean size.", "parts_in_r²SCAN_eV": {"initial_state": -0.26, "screening": -0.1}, "alignment_and_images_included_in_r²SCAN_eV": 0.05, "reference_sites_in_r²SCAN": [{"neighbours": "4 B at 2.07 Å"}]}], "structure_in_r²SCAN": {"shape": "One H lies between the sites, with 1 Si at 1.52 Å, 3 B at 2.23 Å and 6 As at 2.49 to 2.53 Å. One Si lies 0.31 Å from a 4-fold site of B, with 1 H at 1.52 Å and 4 As at 2.27 to 2.43 Å. Those two atoms are 1.52 Å apart.", "largest_force_eV_per_Å": 0.02, "triplet_above_the_closed_shell_at_this_structure_and_k_point_eV": 1.84, "nearest_and_most_shifted_atoms": {"columns": "atom, x, y and z (Å from the defect's middle), and initial-state shift (eV; As 3d, B 1s and Si 2p) from its own site in the perfect crystal, or for one of the defect's own atoms from its reference", "rows": ["H1 0.440 0.440 -0.440 –", "Si2 -0.439 -0.440 0.440 -1.11", "B3 -0.651 1.813 -1.814 +0.05", "B4 1.814 1.813 0.652 +0.05", "B5 1.814 -0.652 -1.814 +0.05", "As6 0.714 0.713 2.018 -0.13", "As7 0.714 -2.018 -0.714 -0.13", "As8 -2.018 0.713 -0.714 -0.13", "As9 -1.840 -1.840 1.840 -0.26", "As10 0.566 2.967 -0.565 +0.00", "As11 0.566 0.565 -2.967 +0.00", "As12 2.968 0.565 -0.565 +0.00", "B13 -0.623 1.824 3.083 +0.04", "B14 -0.623 -3.083 -1.824 +0.04", "B15 1.825 -3.083 0.624 +0.04", "B16 -3.083 1.824 0.623 +0.04", "As17 2.975 -1.818 1.818 +0.06", "As18 -1.827 3.004 -3.005 -0.07", "As19 3.005 3.004 1.827 -0.07", "As20 3.005 -1.828 -3.005 -0.07"]}, "references": {"Si_B(+1)": "One Si lies on a 4-fold site of B, with 4 As at 2.28 Å."}, "primitive_cell_Å": ["2.3922 -2.3922 0.0000", "-2.3922 0.0000 -2.3922", "2.3922 2.3922 0.0000"], "supercell_matrix": [[-3, 0, 3], [-3, 0, -3], [-3, -6, -3]], "nearest_image_Å": 14.4}, "run_times": ["r²SCAN relaxation in VASP, with core levels and a triplet's single point, 2 runs (216 to 217 atoms): 427 to 639 s each on 16 vCPUs (AMD EPYC).", "r²SCAN relaxation of the perfect cell in VASP, with core levels (216 atoms): 388 s on 16 vCPUs (AMD EPYC).", "r²SCAN single point in VASP, and its Bader charges in critic2 (216 atoms): 219 s on 16 vCPUs (Intel Xeon).", "r²SCAN single points without a core hole and with each, in VASP, from a semilocal warm-up, 3 runs (216 to 217 atoms): 354 to 522 s each on 16 vCPUs (AMD EPYC, Intel Xeon).", "HSE06 single point without a core hole, in VASP, from a semilocal warm-up, 3 runs (216 to 217 atoms): 667 to 763 s each on 16 vCPUs (AMD EPYC, Intel Xeon).", "HSE06 single point with a core hole, in VASP, from a semilocal warm-up, 4 runs (216 to 217 atoms): 546 to 1,089 s each on 16 vCPUs (AMD EPYC, Intel Xeon).", "PBEsol single points without a core hole and with each, in VASP, from a semilocal warm-up, 3 runs (216 to 217 atoms): 158 to 235 s each on 16 vCPUs (AMD EPYC, Intel Xeon).", "PBEsol single point without a core hole, in VASP, from a semilocal warm-up (216 atoms): 89 s on 16 vCPUs (AMD EPYC)."]}